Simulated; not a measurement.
{"formula": "Cd3TeSe2", "space_group": "Fdd2", "property": "Bader charges", "method": {"name": "r²SCAN+rVV10, with Bader's analysis of the density", "program": "our DFT code", "known_error": "In our tests on over 100 crystals, our DFT code's and VASP's mean charges of an element differed by 0.01 e in the median, and by about 0.3 e at most, in perchlorates, where our DFT code's match a calculation with all the electrons."}, "notes": ["Sites are numbered by element in the order of the structure's list, and are given only where an element's atoms differ by 0.05 e or more.", "A Bader charge is not an oxidation state: in a salt it's usually smaller, and in an alloy it also counts how the atoms share the space.", "Our own script averages the atoms' charges, and gives any maximum of the density on a bond between two like atoms of a non-metal or metalloid to those atoms.", "The values leave out spin–orbit coupling.", "The remaining notes are on the crystal's structure and ground state.", "Without spin–orbit coupling, a narrow gap in r²SCAN+rVV10 of a compound of Sb, Te, Hg or Tl can be too wide as well as too narrow.", "With spin–orbit coupling a gap in r²SCAN+rVV10 is usually too narrow, so it needn't be nearer the real one than the gap without."], "caution": "The crystal's structure or ground state is in some doubt; see the notes after the results.", "values": {"mean_charges_e": {"Cd": 0.74, "Te": -0.61, "Se": -0.81}, "charges_of_unlike_sites_e": {"Cd1": 0.77, "Cd2": 0.7, "Cd3": 0.76}, "mean_basin_volumes_Å3": {"Cd": 22.9, "Te": 43.2, "Se": 34.9}}, "structure": {"cell": {"a": 8.821, "b": 26.462, "c": 12.468}, "sites": [["Cd", "16b", 0.0005, 0.2442, 0], ["Cd", "16b", 0.0106, 0.0804, 0.5064], ["Cd", "16b", 0.0111, 0.418, 0.5096], ["Te", "16b", 0.0012, 0.3309, 0.1297], ["Se", "8a", 0, 0, 0.1314], ["Se", "8a", 0, 0, 0.6313], ["Se", "16b", 0.0002, 0.1649, 0.13]], "relaxed_in": "r²SCAN+rVV10", "starting_structure": "a calculated one from the Alexandria database"}, "ground_state": {"method": "r²SCAN+rVV10", "program": "our DFT code", "energy_above_hull_meV_per_atom": 8, "magnetic_order": "none"}, "notes_on_the_results": {"notes": ["The remaining notes are on the crystal's structure and ground state.", "The ground state's band edges weren't searched for again with spin–orbit coupling, so its gap with that may be too wide."]}, "run_times": {"this_property": ["Our DFT code, r²SCAN+rVV10 single point with Bader charges (24 atoms, 48 k-points): 45 s on 16 vCPUs (AMD EPYC)."]}}